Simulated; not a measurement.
{"formula": "Ba2LaCr2TaO8", "space_group": "P4/mmm", "property": "Bader charges", "method": {"name": "r²SCAN+U (U = 1 eV on Cr), with Bader's analysis of the density", "program": "our DFT code", "known_error": "In our tests on over 100 crystals, our DFT code's and VASP's mean charges of an element differed by 0.01 e in the median, and by about 0.3 e at most, in perchlorates, where our DFT code's match a calculation with all the electrons."}, "notes": ["A Bader charge is not an oxidation state: in a salt it's usually smaller, and in an alloy it also counts how the atoms share the space.", "Our own script averages the atoms' charges, and gives any maximum of the density on a bond between two like atoms of a non-metal or metalloid to those atoms.", "The values leave out spin–orbit coupling.", "The remaining notes are on the crystal's structure and ground state.", "In our tests on oxides, the gap in r²SCAN with a U missed measured ones by 0.5 eV on average, and was about as often too wide as too narrow.", "r²SCAN+U can choose the wrong magnetic order, or give one to a crystal that really has none."], "caution": "The crystal's structure or ground state is in some doubt; see the notes after the results.", "values": {"mean_charges_e": {"Ba": 1.58, "La": 2.03, "Cr": 1.38, "Ta": 2.99, "O": -1.37}, "mean_basin_volumes_Å3": {"Ba": 21.6, "La": 17.4, "Cr": 10.7, "Ta": 8.9, "O": 12.6}}, "structure": {"cell": {"a": 4.01, "c": 11.909}, "sites": [["Ba", "2g", 0, 0, 0.3072], ["La", "1a", 0, 0, 0], ["Cr", "2h", 0.5, 0.5, 0.1409], ["Ta", "1d", 0.5, 0.5, 0.5], ["O", "2e", 0, 0.5, 0.5], ["O", "2h", 0.5, 0.5, 0.3355], ["O", "4i", 0, 0.5, 0.135]], "relaxed_in": "r²SCAN+U (U = 1 eV on Cr)", "starting_structure": "a calculated one from the Open Quantum Materials Database"}, "ground_state": {"method": "r²SCAN+U", "program": "our DFT code", "energy_above_hull_meV_per_atom": 34, "magnetic_order": "antiferromagnetic"}, "notes_on_the_results": {"notes": ["The remaining notes are on the crystal's structure and ground state.", "The lowest calculated mixture of competing phases rests on the fitted energy of Cr, with which that metal's compounds are usually off by 0.1 eV for each of its atoms, and seldom by over 0.3. Alloys and other metal-rich compounds of Cr are left out in r²SCAN+U, and one of them might lower the mixture."]}, "run_times": {"this_property": ["Our DFT code, r²SCAN+U single point with Bader charges (28 atoms, 100 k-points, spin-polarised): 30 s on 16 vCPUs (AMD EPYC)."]}}